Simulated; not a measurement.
{"formula": "Co8RhS8", "space_group": "Fm-3m", "property": "electric field gradients and quadrupole couplings", "method": {"name": "r²SCAN", "program": "dft", "known_error": "In our tests on 74 crystals, none a known magnet or with a U, 83 quadrupole couplings lay typically 10% from the measured ones, but small ones can be far off, and in four salts with nearly degenerate d orbitals Fe's Mössbauer splittings were mostly 1.6 to 3 times too large."}, "notes": ["The gradients are for atoms at rest. Vzz is the tensor's principal value of largest size. A coupling is the size of eQVzz/h, for the isotope's tabulated quadrupole moment Q (Stone, IAEA, INDC(NDS)-0833, 2021). A site's number counts its element's sites in the structure's order.", "The remaining notes are on the crystal's structure and ground state.", "r²SCAN puts the magnetic metals Cr, Fe and Co too low in energy beside many of their compounds, so this crystal's energy above the hull may be too high."], "caution": "Some of these results are doubtful; see the notes after them.", "structure": {"cell": {"a": 9.83}, "sites": [["Co", "32f", 0.3739, 0.3739, 0.3739], ["Rh", "4a", 0, 0, 0], ["S", "8c", 0.25, 0.25, 0.25], ["S", "24e", 0.2438, 0, 0]], "relaxed_in": "r²SCAN", "starting_structure": "a calculated one from the Materials Project"}, "values": {"sites": {"Co": {"Vzz_1e21_V_per_m2": -3.23, "asymmetry": 0.16, "Vzz_axis": "along ⟨111⟩ (towards a neighbouring S)", "isotope": "59Co", "quadrupole_coupling_size_MHz": 32.8, "highest_NQR_line_MHz": 7.01}, "Rh": {"Vzz_1e21_V_per_m2": 0.3, "asymmetry": 0.0}, "S1": {"Vzz_1e21_V_per_m2": -0.85, "asymmetry": 0.0, "isotope": "33S", "quadrupole_coupling_size_MHz": 1.43, "highest_NQR_line_MHz": 0.714}, "S2": {"Vzz_1e21_V_per_m2": 0.49, "asymmetry": 0.73, "isotope": "33S", "quadrupole_coupling_size_MHz": 0.823, "highest_NQR_line_MHz": 0.447}}}, "ground_state": {"method": "r²SCAN", "program": "dft", "energy_above_hull_meV_per_atom": 12, "magnetic_order": "antiferromagnetic", "kind_of_order_is_decided_in_this_method": false}, "notes_on_the_results": {"notes": ["By Löwdin's projections, Co's d orbitals hold 7.96 electrons, and dxy + dx²−y² − (dxz + dyz)/2 − dz² is −0.08, with z along the axis of Vzz. These counts move charge from anions to cations, so they compare only between sites with like neighbours, and to about 0.03 electron. A positive imbalance makes Vzz more positive, but uneven p orbitals, which aren't counted, often outweigh it.", "At Rh, S1 and S2, a coarser mesh of k-points may change the gradient by up to a quarter, or by 0.04 × 10²¹ V/m² where it is small.", "The gradients are those of the magnetic state, whose order, uneven filling of the orbitals or slight distortion can give a site a gradient or an asymmetry that the structure's symmetry forbids. Where it makes a site's atoms differ, the largest is given. Vzz runs from +0.45 to +0.49 at S2. An NQR line leaves out the hyperfine field of that order, which would split it.", "The remaining notes are on the crystal's structure and ground state.", "The magnetic order is undecided, since the lowest states are too close to rank with confidence. DFT often gives a metal weak moments that the real one lacks, so this one's may not be real."]}, "run_times": {"this_property": ["r²SCAN single point with electric field gradients, 2 runs (17 atoms, spin-polarised): 54 s (7×7×7 k-mesh) and 89 s (9×9×9 k-mesh) on 16 vCPUs (AMD EPYC).", "r²SCAN single point (17 atoms, 7×7×7 k-mesh, spin-polarised): 60 s on 16 vCPUs (AMD EPYC).", "Together these used 54 vCPU-minutes."]}}